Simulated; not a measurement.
{"formula": "Th2PuS3", "space_group": "C2/m", "property": "electric field gradients and quadrupole couplings", "method": {"name": "r²SCAN", "program": "dft", "known_error": "In our tests on 74 crystals, none a known magnet or with a U, 83 quadrupole couplings lay typically 10% from the measured ones, but small ones can be far off, and in four salts with nearly degenerate d orbitals Fe's Mössbauer splittings were mostly 1.6 to 3 times too large."}, "notes": ["The gradients are for atoms at rest. Vzz is the tensor's principal value of largest size. A coupling is the size of eQVzz/h, for the isotope's tabulated quadrupole moment Q (Stone, IAEA, INDC(NDS)-0833, 2021). A site's number counts its element's sites in the structure's order.", "Spin–orbit coupling is left out, which can move the gradients at and beside Th and Pu. In our tests it moved some heavy elements' by next to nothing, and Bi's in Bi₂Se₃ by over half.", "We haven't compared a gradient at Th1, Th2 and Th3 with measurement, so the known error doesn't cover it.", "The gradients are those of the magnetic state, whose order, uneven filling of the orbitals or slight distortion can give a site a gradient or an asymmetry that the structure's symmetry forbids. Where it makes a site's atoms differ, the largest is given. An NQR line leaves out the hyperfine field of that order, which would split it.", "The remaining notes are on the crystal's structure and ground state.", "A partly filled 5f shell has several states in r²SCAN, and a calculation can end in one that is up to 0.1 eV per atom above the lowest, with another gap and another ranking of the magnetic orders. In our tests, r²SCAN's volumes for metals with moments on plutonium ran from 6% too small to 10% too large.", "The ground state's moments on plutonium are the spins alone, without the orbital moments that spin–orbit coupling brings. The real moments on plutonium, and their order, may be quite different, and in many such metals they vanish.", "DFT can miss strong correlation in the 5f bands of plutonium, so the real states at the Fermi level may be quite different.", "r²SCAN can give a metal moments that are too large, or that the real one lacks, and can choose the wrong order."], "caution": "Some of these results are doubtful; see the notes after them.", "values": {"sites": {"Th1": {"Vzz_1e21_V_per_m2": -3.33, "asymmetry": 0.71, "isotope": "229Th", "quadrupole_coupling_size_MHz": 251, "highest_NQR_line_MHz": 69.5}, "Th2": {"Vzz_1e21_V_per_m2": 1.7, "asymmetry": 0.63, "isotope": "229Th", "quadrupole_coupling_size_MHz": 128, "highest_NQR_line_MHz": 36.0}, "Th3": {"Vzz_1e21_V_per_m2": -1.79, "asymmetry": 0.88, "isotope": "229Th", "quadrupole_coupling_size_MHz": 134, "highest_NQR_line_MHz": 36.2}, "Pu": {"Vzz_1e21_V_per_m2": null}, "S1": {"Vzz_1e21_V_per_m2": -0.38, "asymmetry": 0.65, "Vzz_axis": "towards a neighbouring Th", "isotope": "33S", "quadrupole_coupling_size_MHz": 0.633, "highest_NQR_line_MHz": 0.338}, "S2": {"Vzz_1e21_V_per_m2": -0.41, "asymmetry": 0.77, "Vzz_axis": "towards a neighbouring Th", "isotope": "33S", "quadrupole_coupling_size_MHz": 0.684, "highest_NQR_line_MHz": 0.374}}}, "structure": {"cell": {"a": 7.03, "b": 12.007, "c": 6.945, "beta": 109.05}, "sites": [["Th", "2a", 0, 0, 0], ["Th", "2d", 0, 0.5, 0.5], ["Th", "4g", 0, 0.3323, 0], ["Pu", "4h", 0, 0.1655, 0.5], ["S", "4i", 0.2452, 0, 0.7454], ["S", "8j", 0.2508, 0.1686, 0.2559]], "relaxed_in": "r²SCAN", "starting_structure": "a calculated one from the Alexandria database"}, "ground_state": {"method": "r²SCAN", "program": "dft", "energy_above_hull_meV_per_atom": 11, "magnetic_order": "antiferromagnetic", "kind_of_order_is_decided_in_this_method": false}, "notes_on_the_results": {"notes": ["In 10²¹ V/m², Vzz comes out as −7.95 (asymmetry 0.04) at Pu. That isn't given as a value, since the f shell may be partly filled, and this calculation can't be relied on for which of its orbitals are filled.", "At S1, a coarser mesh of k-points changes the gradient by 6%.", "By Löwdin's projections, S1's p orbital along the axis of Vzz holds 1.47 electrons, and the two across it 1.48 each on average; S2's p orbital along the axis of Vzz holds 1.47 electrons, and the two across it 1.48 each on average. These counts move charge from anions to cations, so they compare only between sites with like neighbours, and to about 0.03 electron. In our tests an imbalance of under 0.2 electron followed the gradient poorly.", "At Th1, Th2 and Th3, a coarser mesh of k-points may change the gradient by up to a quarter, or by 0.04 × 10²¹ V/m² where it is small.", "Where the asymmetry is near 1, Vzz's sign and axis say little.", "The remaining notes are on the crystal's structure and ground state.", "The magnetic order is undecided, since the lowest states are too close to rank with confidence."]}, "run_times": {"this_property": ["r²SCAN single point with electric field gradients, 2 runs (24 atoms, spin-polarised): 6.2 min (405 k-points) and 7.7 min (144 k-points) on 16 vCPUs (Intel Xeon).", "r²SCAN single point (24 atoms, 192 k-points, spin-polarised): 3.7 min on 16 vCPUs (Intel Xeon).", "Together these used 4.7 vCPU-hours."]}}